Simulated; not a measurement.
{"formula": "Tl5TaS4Cl2", "space_group": "Amm2", "property": "relaxed structure and formation energy", "method": {"name": "r²SCAN+rVV10", "program": "our DFT code"}, "notes": ["A learned potential took the relaxation's first steps, and DFT finished it. No distortion of lower symmetry was looked for, except any that an order of spins or orbitals brings, so the crystal may be unstable against one.", "The values with spin–orbit coupling rest on a further run, with no atom moved. All the others leave it out. In our tests on six compounds, our DFT code and VASP differed by 0.01 eV per atom on average in the coupling's effect on the formation energy.", "The hull is built from a list of measured and predicted phases of these elements, in the same method. Most of those were relaxed by a learned potential and then loosely by DFT, which in a few left the potential's cell as it was.", "In our tests the cohesive energies of 22 transition metals missed by 0.4 eV per atom on average, and a compound carries its elements' errors in proportion.", "Without spin–orbit coupling, which lowers free atoms of Tl, Pb, Bi and Po, the cohesive energy is too high.", "A label such as Tl1 counts that element's sites, in the structure's order.", "Our list of phases has no other structure of this formula, so none was compared.", "The gap in r²SCAN+rVV10 is typically 20 to 30% too narrow, by our tests.", "With spin–orbit coupling a gap in r²SCAN+rVV10 is usually too narrow, so it needn't be nearer the real one than the gap without."], "structure": {"cell": {"a": 9.634, "b": 9.829, "c": 7.782}, "sites": [["Tl", "2a", 0, 0, 0], ["Tl", "8f", 0.2582, 0.1895, 0.4969], ["Ta", "2b", 0.5, 0, 0.9562], ["S", "4c", 0.3043, 0, 0.1196], ["S", "4e", 0.5, 0.19, 0.7894], ["Cl", "4d", 0, 0.2482, 0.7546]], "relaxed_in": "r²SCAN+rVV10", "before_relaxation": {"source": "a calculated one from the Alexandria database", "space_group": "Amm2", "cell": {"a": 9.831, "b": 10.212, "c": 8.054}, "sites": [["Tl", "2a", 0, 0, 0], ["Tl", "8f", 0.2593, 0.2041, 0.4794], ["Ta", "2b", 0.5, 0, 0.9317], ["S", "4c", 0.3088, 0, 0.094], ["S", "4e", 0.5, 0.185, 0.7716], ["Cl", "4d", 0, 0.2315, 0.7442]]}}, "values": {"formation_energy_eV_per_atom": -0.882, "energy_above_hull_meV_per_atom": 49, "cohesive_energy_eV_per_atom": 3.8, "band_gap_eV": 1.98, "gap_is_direct": false, "least_direct_gap_eV": 2.07, "density_g_per_cm3": 6.32, "volume_Å3_per_atom": 30.7, "magnetic_order": "none", "formation_energy_with_spin_orbit_eV_per_atom": -0.814, "band_gap_with_spin_orbit_eV": 1.68, "least_direct_gap_with_spin_orbit_eV": 1.9, "dimensions_of_bonding": 3, "is_polar": true, "nearest_neighbours_Å": {"Ta–S": 2.27, "Tl–S": 3.07, "Tl–Cl": 3.1}, "neighbours": {"Tl1": "2 S at 3.08 Å and 4 Cl (2 at 3.10 and 2 at 3.17 Å)", "Tl2": "4 S at 3.07 to 3.50 Å, 2 Cl at 3.18 and 3.25 Å and 1 Tl at 3.72 Å", "Ta": "4 S at 2.27 Å [TaS₄ tetrahedron]", "S1": "1 Ta at 2.27 Å and 5 Tl (1 at 3.08, 2 at 3.23 and 2 at 3.50 Å)", "S2": "1 Ta at 2.27 Å and 4 Tl (2 at 3.07 and 2 at 3.26 Å)", "Cl": "6 Tl at 3.10 to 3.25 Å"}, "shortest_distances_of_other_pairs_Å": {"Tl–Ta": 3.85}, "lowest_mixture_of_other_formulas": [{"formula": "Tl3TaS4", "space_group": "I-43m", "share_of_atoms": 0.667, "formation_energy_eV_per_atom": -0.79, "structure_is_from": "the Materials Project"}, {"formula": "TlCl", "space_group": "Pm-3m", "share_of_atoms": 0.333, "formation_energy_eV_per_atom": -1.214, "structure_is_from": "the Materials Project"}], "energy_above_that_mixture_meV_per_atom": 49}, "notes_on_the_results": {"notes": ["Through its 2 S and 4 Cl, Tl1 shares faces with 4 Tl, edges with 4 Tl, and corners with 8 Tl (Tl–Cl–Tl 104 to 179°) and 2 Ta. Through its 4 S and 2 Cl, Tl2 shares faces with 3 Tl, edges with 3 Tl and 1 Ta, and corners with 9 Tl (Tl–S/Cl–Tl 64 to 178°) and 2 Ta. Through its 4 S, Ta shares edges with 4 Tl, and corners with 10 Tl.", "The formation energy is relative to hcp Tl, bcc Ta, orthorhombic S₈ and Cl₂ molecules.", "No moments survive from a start with parallel spins.", "The band gap is indirect, from the zone-boundary point k = (0.5, 1, 0) to a point near k = (0, 0, 0.75). The least direct gap lies at the zone-boundary point k = (0.5, 1, 0). Here k is in the reciprocal axes of the conventional cell."], "on_the_method": {"known_error": "On compounds with a large volume per atom in our tests, it missed measured formation enthalpies by 0.06 eV per atom and volumes by 1.7% on average. Its competing phases and elements may have used any of our builds. Put on one zero, their energies agreed within 0.13 meV per atom in nine of ten, but about one magnetic run in fifty ended in another state."}}, "run_times": {"relaxation_and_ground_state": ["The learned potential PET-MAD, first guess at the structure, which DFT may not use (12 atoms): 12 s on 4 vCPUs (AMD EPYC).", "Our DFT code, r²SCAN+rVV10 single point, 2 runs (12 atoms): 15 s (18 k-points) and 22 s (32 k-points, spin-polarised) on 4 vCPUs (Intel Xeon).", "Our DFT code, r²SCAN+rVV10 relaxation, 2 runs (12 atoms): 15 s (108 k-points, 2 steps) and 25 s (32 k-points, 12 steps) on 16 vCPUs (Intel Xeon).", "Our DFT code, r²SCAN+rVV10 single point with band energies (12 atoms, 32 k-points, bands at 56 k-points): 16 s on 16 vCPUs (Intel Xeon).", "Our DFT code, r²SCAN+rVV10 single point with band energies (12 atoms, 32 k-points, bands at 20 k-points): 22 s on 4 vCPUs (Intel Xeon).", "Our DFT code, r²SCAN+rVV10+SOC single point with band energies, 2 runs (12 atoms, 18 k-points): 25 s (with a search for the band edges over many further k-points) and 26 s (bands at 11 k-points) on 16 vCPUs (Intel Xeon).", "Together these used 33 vCPU-minutes."]}}